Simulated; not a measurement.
{"formula": "SrAg2SiSe2S2", "space_group": "C2", "property": "band gap", "method": {"name": "HSE06, without phonons or spin–orbit coupling, but for the values that name the coupling", "program": "dft", "known_error": "In our tests on 80 compounds of Cu or Ag, HSE06 missed the measured gap by 0.35 eV on average, and was usually too narrow."}, "notes": ["Coordinates of k are in the reciprocal axes of the conventional cell."], "values": {"band_gap_eV": 1.35, "gap_type": "indirect", "valence_top_at": "zone-boundary point k = (1, 0, 0)", "conduction_bottom_at": "Γ", "least_direct_gap_eV": 1.78, "least_direct_gap_at": "zone-boundary point k = (1, 0, 0)", "band_gap_with_spin_orbit_eV": 1.35}, "structure": {"cell": {"a": 10.352, "b": 6.9, "c": 7.039, "beta": 131.32}, "sites": [["Ag", "4c", 0.1958, 0, 0.6815], ["Sr", "2a", 0, 1.0045, 0], ["Si", "2b", 0, 0.4922, 0.5], ["Se", "4c", 0.1583, 0.6876, 0.849], ["S", "4c", 0.1621, 0.3183, 0.4833]], "relaxed_in": "r²SCAN", "starting_structure": "a calculated one from the Open Quantum Materials Database"}, "ground_state": {"method": "r²SCAN", "program": "dft", "energy_above_hull_meV_per_atom": 22, "band_gap_eV": 0.86, "magnetic_order": "none"}, "notes_on_the_results": {"notes": ["Spin–orbit coupling doesn't change the gap in r²SCAN on this structure, and so is taken not to change HSE06's."]}, "run_times": {"this_property": ["HSE06 single point with band energies (8 atoms, 100 k-points, bands at 1 k-point): 37 s on 16 vCPUs (AMD EPYC).", "HSE06 single point (8 atoms, 100 k-points): 83 s on 16 vCPUs (AMD EPYC).", "r²SCAN+SOC single point with band energies (8 atoms, 96 k-points, with a search for the band edges over many further k-points): 43 s on 16 vCPUs (AMD EPYC).", "Together these used 43 vCPU-minutes.", "Of these, the runs added for a study of the band edges with spin–orbit coupling (methods run: r²SCAN+SOC) used 11 vCPU-minutes.", "A calculation may also rest on runs that weren't added for it."]}}